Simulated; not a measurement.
{"material": "amorphous Sb₃₁Se₅₆S₁₃", "nominal_atomic_percent": {"S": 13.0, "Sb": 31.0, "Se": 56.0}, "how_its_cells_were_made": "A learned potential (a NEP) cooled 6 melts of about 100 atoms (starting temperature 1200 K) at 0.7 to 2.1 K/ps, under 0.3 GPa, and another, PET-MAD, annealed them. VASP, in r²SCAN+rVV10 without spin, then relaxed each glass's atoms and volume at 0 K. The melts were cooled under a load, which was chosen to bring six trial glasses near their measured densities. So fast a quench leaves more disorder than a real glass has, and the composition may really crystallise or unmix.", "cell": "Number 6 of 6. One cell's values scatter about the glass's.", "atoms_in_the_cell": {"S": 13, "Sb": 32, "Se": 57}, "structure": {"method": "A learned potential's quench, last relaxed in r²SCAN+rVV10 by our DFT code.", "cubic_cell_side_angstrom": 14.37, "positions_angstrom": {"S": [[1.95, 9.12, 0.4], [4.08, 3.41, 4.89], [4.99, 10.59, 3.59], [7.66, 7.07, 14.11], [4.36, 10.48, 10.04], [8.43, 2.01, 9.2], [5.11, 7.26, 2.2], [1.11, 6.6, 8.56], [10.9, 0.23, 1.86], [8.58, 1.36, 7.24], [8.22, 2.4, 4.02], [3.6, 6.74, 11.19], [10.15, 6.76, 7.12]], "Sb": [[5.46, 5.85, 9.82], [2.1, 0.38, 11.17], [12.02, 6.57, 5.5], [1.45, 7.04, 3.06], [9.31, 8.85, 6.09], [2.21, 12.31, 8.25], [9.18, 3.51, 6.03], [10.82, 13.04, 10.5], [11.22, 2.43, 13.68], [8.49, 5.34, 12.48], [0.86, 2.87, 14.14], [1.11, 4.14, 5.93], [3.95, 12.0, 1.83], [0.82, 7.15, 13.57], [7.75, 13.34, 0.64], [3.14, 1.02, 4.35], [6.7, 5.57, 3.11], [10.42, 2.75, 2.82], [13.38, 0.21, 2.54], [5.44, 12.94, 12.03], [6.33, 9.64, 8.89], [6.93, 9.44, 2.63], [4.36, 1.36, 0.13], [5.32, 3.01, 6.98], [10.56, 13.75, 4.28], [13.0, 9.83, 0.8], [10.09, 10.11, 13.0], [13.51, 0.19, 8.15], [2.59, 9.33, 5.47], [2.78, 8.45, 9.56], [13.79, 4.09, 9.47], [4.99, 6.13, 14.29]], "Se": [[6.9, 8.43, 11.16], [7.66, 12.14, 10.3], [7.16, 12.94, 4.83], [4.03, 12.11, 6.4], [1.23, 9.94, 7.82], [8.87, 7.2, 10.66], [8.74, 6.5, 1.65], [0.32, 9.11, 4.25], [10.6, 12.69, 13.04], [11.72, 11.15, 7.58], [13.39, 7.22, 1.13], [7.07, 4.9, 6.78], [0.03, 4.95, 3.7], [3.23, 13.56, 13.59], [1.24, 1.57, 8.83], [10.7, 10.52, 9.64], [11.73, 1.72, 4.93], [3.77, 4.15, 8.73], [6.22, 4.27, 11.89], [14.22, 13.31, 0.35], [10.55, 13.14, 7.21], [6.76, 11.14, 14.26], [13.89, 4.57, 12.48], [7.06, 8.09, 4.96], [12.33, 6.29, 10.12], [2.35, 1.87, 1.86], [3.0, 9.99, 13.0], [4.67, 7.91, 7.73], [1.38, 9.97, 11.34], [13.47, 13.03, 10.26], [2.73, 2.71, 12.24], [6.71, 13.33, 8.56], [2.13, 12.85, 3.46], [12.67, 12.35, 3.85], [9.96, 3.53, 9.56], [5.81, 4.03, 1.12], [7.98, 12.13, 6.87], [12.74, 3.13, 1.37], [11.06, 8.74, 4.24], [5.57, 14.14, 2.18], [13.5, 7.53, 8.47], [10.39, 9.84, 1.17], [6.98, 0.45, 12.99], [3.03, 6.83, 5.21], [2.27, 5.34, 0.38], [11.57, 4.93, 12.88], [12.6, 9.51, 12.62], [13.99, 0.63, 13.12], [4.54, 0.02, 6.51], [12.99, 3.97, 6.97], [10.4, 5.29, 3.74], [0.38, 12.9, 6.55], [9.01, 3.01, 0.56], [8.56, 11.55, 3.52], [0.78, 1.64, 5.22], [11.92, 2.3, 10.21], [4.62, 0.36, 10.21]]}}, "density": {"method": "The volume that VASP's r²SCAN+rVV10 gave after the learned potential's quench.", "known_error": "It was about 4% under the measured density in 32 chalcogenide glasses and films.", "g_per_cm3": 4.93}, "thermal_conductivity": {"method": "Calculated by the harmonic theory of Allen and Feldman, in r²SCAN+rVV10 without spin, by our plane-wave PAW DFT code. That relaxed the cell's atoms again at its volume, to 0.003 eV/Å, and found its force constants by perturbation theory, at 300 eV and Γ. They were interpolated to 4×4×4 wavevectors. The long-ranged forces of the Born charges are left out in this cell, where the filled and empty levels at that k-point, which may be a defect's, lie within 0.5 eV, and the levels there are smeared by 0.05 eV. A mode's diffusivity sums its couplings to the others by the heat flux, and we gave that sum's delta function a Gaussian's standard deviation of 0.35 meV, which is four spacings of the lower half of the modes. The modes have Bose–Einstein statistics, and the structure is frozen at every temperature. Anharmonicity, the long free paths of sound waves, any electrons' heat and a film's interfaces are left out.", "known_error": "It usually reads low, and it failed its check on changes. For about 35 chalcogenide glasses and films at room temperature, it gave a median of about 0.75 of the measured value, and 0.6 to 1.15 for eight in ten. Most bulk selenides read about 0.7, as did Ge₂Sb₂Te₅, the best-measured film, while one laboratory's films and two Te-rich glasses mostly read high. It followed the changes among bulk Ge–Ga–Se glasses, but among like tellurides it did worse than assuming none. Other temperatures are unchecked, and many such glasses soften or crystallise below 600 K.", "cautions": ["Some of these results are doubtful; see the notes after them."], "at_300_k_w_per_m_k": 0.177, "along_x_y_and_z_at_300_k_w_per_m_k": [0.171, 0.151, 0.208], "by_temperature_w_per_m_k": {"100 K": 0.162, "150 K": 0.171, "200 K": 0.174, "250 K": 0.176, "300 K": 0.177, "400 K": 0.178, "500 K": 0.178, "600 K": 0.178}, "notes_on_the_results": {"cautions": ["In this cell, some interpolated modes away from Γ are imaginary, and are left out."]}}, "notes_on_the_results": {"remarks": ["1 of the 6 melts showed Bragg peaks at first, and ended amorphous only when cooled again, faster."]}, "run_times": ["r²SCAN+rVV10 relaxation, perturbation theory and Allen–Feldman sums in our DFT code (102 atoms): 950 s on 16 vCPUs (AMD EPYC)."]}